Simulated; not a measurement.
{"material": "amorphous SiO₂/largely crystalline HfO₂ with an oxide layer of Ta", "family": "dipole layers between amorphous silica and largely crystalline hafnia", "design": {"dopant": "Ta", "codopant": null, "share": 50}, "added_cations_1e14_per_cm2": {"Ta": 7.26}, "method": "Learned potentials made this structure. NEP89 quenched the two films, and PET-MAD relaxed them, and then, with every mass set to 25 u, melted the middle of the stack at 5000 K, held it at 3200 K for 4.5 ps, cooled it to 1400 K in 9 ps and then to 100 K, and relaxed it. r²SCAN at 500 eV (PAW, Γ point, dipole correction) then relaxed it for up to 12 steps, towards 0.12 eV/Å. Atoms tagged 0 stayed where the potentials put them, and those tagged 2 moved as one body. The undoped stacks' and crystalline oxides' values were calculated beforehand in the DFT code, with the same PAW files. A threshold shift is the vacuum step of a blank, which is the same stack with a layer of HfO₂, less this stack's.", "check_against_measurements": "This method missed its check: for six elements, differences between mean shifts were 0.32 V off, where 0.25 was allowed and predicting no change gives 0.44. That supports a large change's direction, and not its size. The other quantities are unchecked.", "limits": "There is no silicon channel, gate metal or fixed charge, and the layer was put at the interface by hand. The potentials have no explicit long-range electrostatics. PET-MAD's energies favour large dipoles more than r²SCAN's do, so it probably exaggerates differences between layers. The slab's free faces can set its gap. The melt's height is fixed by an assumed volume for each oxide, which the added thickness mostly repeats.", "note": "This is one small glass. Its step scatters from glass to glass by 0.6 to 1.2 V, depending on the layer, so only the mean of many is a prediction. A state's shares are as the DFT code divides it among the atoms, and another division would give other shares.", "zero_of_the_shifts": "The blank only adds HfO₂ to HfO₂, which should shift nothing, yet its vacuum step lies 0.26 ± 0.05 V from that of the stack with no layer, for an unknown cause. So the zero of these shifts is unsure by about that much, and those from the blank were mostly more negative than the measured ones. This layer's mean shift is negative from the blank and positive from the stack with no layer, so the calculation doesn't show which way it moves a threshold.", "threshold_shift_of_all_cells_V": {"mean": -0.119, "standard_error": 0.067, "cells": 127, "mean_from_the_stack_with_no_layer": 0.142}, "r2SCAN": {"vacuum_step_hafnia_less_silica_eV": -1.499, "slab_gap_eV": 4.132, "highest_filled_state_shares": {"Si": 0.0, "O": 0.94, "Hf": 0.04, "Ta": 0.01}, "lowest_empty_state_shares": {"Si": 0.0, "O": 0.37, "Hf": 0.4, "Ta": 0.23}, "threshold_shift_V": -0.333, "largest_force_left_eV_per_angstrom": 0.103, "dopants": {"Ta": {"effective_coordination_number": 5.04, "oxygen_bond_angstrom": 1.935, "share_of_its_oxygens_on_Si": 0.32, "share_of_its_oxygens_on_Hf": 0.5}}, "Si_O_Si_bridges": 42, "oxygens_on_one_Si": 12, "O_O_bonds": 0}, "structure_from_the_learned_potentials": {"cell_angstrom": [10.5, 10.5, 30.0], "elements": "Si O O O O Si O Si O O O O O O O O Si O O O O Si Si O Si Si Si Si O O O O O O O O O Si O O O Si Si O O O Si O Si Si Si Si O O Si O O O O O O O Si Si O O Si Si O Si O O Hf O O O Hf O O Hf O Hf Hf Hf O O O Hf Hf Hf O O O O O O O O O O O Hf O Hf Hf O O O Hf Hf O Hf O Hf O O O O O Hf Hf O O O O O Hf O O O O Hf Hf O Hf O O O O O O O Hf Hf O Ta O O O Ta O O O O O O O Ta Ta Ta O O O O Ta O O O Ta O O Ta", "tags": "1111100110011010000000000111011101111111110010011001101101101011000000012121111111212112121212121221222211211111112122222122211122122111222212221111111111111111111111111111", "positions_angstrom": [[1.468, 9.372, 11.593], [7.288, 5.673, 14.328], [6.53, 9.884, 12.675], [1.913, 7.797, 11.408], [4.134, 0.243, 10.458], [8.188, 0.898, 6.96], [1.486, 5.811, 5.312], [3.563, 0.914, 11.819], [9.894, 6.194, 14.028], [5.612, 6.841, 7.308], [10.018, 4.666, 8.571], [8.491, 3.425, 10.418], [1.434, 7.961, 14.871], [2.063, 1.444, 7.931], [8.401, 9.052, 10.767], [3.98, 1.221, 5.983], [5.26, 0.381, 6.554], [0.76, 6.857, 7.627], [5.217, 0.581, 8.154], [10.128, 4.132, 6.064], [8.543, 2.496, 7.287], [6.962, 6.324, 8.107], [1.515, 7.2, 6.221], [6.756, 0.891, 6.148], [4.861, 9.972, 9.262], [2.374, 6.266, 11.174], [9.743, 2.448, 10.876], [5.952, 0.492, 13.712], [9.312, 0.175, 5.986], [2.909, 2.365, 11.41], [6.476, 7.398, 11.802], [4.004, 6.313, 11.189], [3.102, 7.544, 6.434], [9.804, 0.932, 19.56], [4.628, 1.132, 13.01], [2.526, 10.305, 12.392], [6.211, 9.372, 9.83], [8.533, 2.144, 13.511], [1.326, 10.162, 10.151], [10.353, 1.663, 9.558], [6.922, 5.493, 9.518], [9.24, 2.294, 16.339], [1.259, 4.335, 6.025], [4.125, 8.691, 8.569], [1.685, 5.752, 9.818], [7.865, 5.227, 7.241], [2.407, 1.551, 6.301], [0.234, 9.218, 12.637], [8.647, 5.342, 13.419], [0.943, 5.465, 8.448], [9.067, 4.085, 7.32], [7.709, 9.154, 9.289], [6.99, 1.745, 13.709], [0.387, 9.993, 7.85], [7.451, 8.684, 12.091], [8.779, 3.743, 13.516], [1.448, 0.438, 5.605], [9.115, 1.545, 12.1], [2.094, 5.047, 12.218], [7.754, 7.709, 8.539], [0.469, 3.221, 11.595], [8.077, 10.421, 8.306], [7.635, 4.769, 10.801], [1.943, 3.407, 12.246], [0.643, 8.482, 5.668], [5.111, 9.277, 6.229], [0.287, 9.986, 6.227], [4.492, 8.036, 7.112], [2.027, 2.975, 5.567], [0.948, 0.635, 8.852], [1.867, 4.512, 7.528], [5.128, 7.077, 14.095], [8.524, 9.699, 23.15], [3.896, 8.584, 16.292], [4.643, 9.692, 24.636], [8.422, 2.588, 21.117], [0.69, 1.067, 20.955], [3.031, 6.963, 18.386], [10.321, 1.442, 17.164], [2.852, 5.135, 17.726], [1.122, 4.583, 18.737], [7.534, 5.804, 19.241], [0.689, 0.938, 24.247], [5.688, 8.366, 20.506], [7.408, 0.95, 22.867], [3.89, 2.638, 20.967], [4.171, 4.034, 18.665], [5.94, 0.945, 24.261], [8.315, 8.539, 17.358], [3.281, 6.183, 23.156], [8.57, 9.746, 21.119], [1.834, 9.685, 24.674], [7.654, 7.929, 19.403], [4.643, 6.187, 24.638], [8.778, 6.154, 20.975], [1.835, 6.183, 24.675], [2.306, 2.998, 13.778], [7.088, 6.199, 24.688], [1.838, 2.684, 24.674], [6.501, 4.135, 19.623], [4.693, 4.443, 22.673], [0.691, 7.936, 24.252], [4.689, 0.94, 22.675], [0.69, 4.436, 24.25], [4.41, 0.879, 20.043], [9.785, 3.866, 16.25], [4.646, 2.695, 24.63], [2.151, 4.041, 16.2], [6.064, 3.188, 17.734], [2.343, 7.878, 20.166], [4.367, 0.567, 17.96], [7.803, 1.005, 20.214], [4.844, 2.877, 16.067], [10.472, 4.686, 20.591], [9.936, 0.95, 22.663], [5.939, 6.334, 20.5], [9.94, 7.944, 22.668], [4.693, 7.935, 22.678], [9.893, 9.699, 24.621], [5.94, 4.445, 24.263], [8.526, 6.199, 23.156], [6.107, 10.324, 20.714], [7.411, 7.947, 22.87], [7.089, 2.696, 24.683], [7.086, 9.696, 24.68], [3.65, 9.436, 20.885], [4.742, 4.587, 20.56], [9.864, 9.097, 18.536], [2.162, 0.935, 22.859], [9.894, 6.193, 24.629], [0.888, 2.986, 21.023], [8.524, 2.7, 23.152], [3.279, 9.686, 23.157], [1.98, 0.9, 19.354], [9.637, 8.158, 20.488], [5.105, 8.637, 18.706], [9.938, 4.447, 22.667], [2.166, 7.934, 22.866], [7.411, 4.452, 22.872], [2.162, 4.435, 22.861], [9.197, 4.5, 19.032], [9.896, 2.695, 24.623], [5.942, 7.943, 24.265], [3.279, 2.687, 23.152], [9.272, 1.634, 14.858], [5.31, 9.759, 17.052], [1.385, 9.996, 16.478], [6.341, 4.536, 11.763], [8.416, 8.249, 13.284], [3.584, 3.772, 15.017], [9.407, 8.754, 15.699], [5.648, 10.459, 15.226], [0.676, 6.677, 20.353], [1.847, 8.933, 18.502], [6.58, 5.158, 17.23], [6.532, 7.826, 16.444], [7.781, 2.436, 17.038], [2.136, 8.222, 16.656], [10.27, 5.183, 17.455], [0.691, 0.063, 18.176], [6.129, 1.767, 19.269], [4.185, 5.529, 16.083], [1.052, 6.448, 16.882], [7.136, 10.113, 17.614], [5.338, 6.023, 12.471], [4.544, 4.638, 13.642], [3.357, 6.151, 20.991], [8.892, 6.51, 17.609], [10.159, 8.113, 14.11], [8.599, 5.66, 11.801], [0.835, 9.34, 20.816], [5.952, 6.275, 15.616]]}, "structure_after_r2SCAN": {"cell_angstrom": [10.5, 10.5, 30.0], "elements": "Si O O O O Si O Si O O O O O O O O Si O O O O Si Si O Si Si Si Si O O O O O O O O O Si O O O Si Si O O O Si O Si Si Si Si O O Si O O O O O O O Si Si O O Si Si O Si O O Hf O O O Hf O O Hf O Hf Hf Hf O O O Hf Hf Hf O O O O O O O O O O O Hf O Hf Hf O O O Hf Hf O Hf O Hf O O O O O Hf Hf O O O O O Hf O O O O Hf Hf O Hf O O O O O O O Hf Hf O Ta O O O Ta O O O O O O O Ta Ta Ta O O O O Ta O O O Ta O O Ta", "tags": "1111100110011010000000000111011101111111110010011001101101101011000000012121111111212112121212121221222211211111112122222122211122122111222212221111111111111111111111111111", "positions_angstrom": [[1.517, 9.415, 11.552], [7.386, 5.714, 14.175], [6.606, 9.925, 12.586], [1.963, 7.834, 11.411], [4.136, 0.237, 10.45], [8.188, 0.898, 6.96], [1.486, 5.811, 5.312], [3.574, 0.957, 11.78], [10.0, 6.213, 13.925], [5.612, 6.841, 7.308], [10.018, 4.666, 8.571], [8.513, 3.435, 10.329], [1.587, 8.038, 14.576], [2.063, 1.444, 7.931], [8.449, 9.076, 10.715], [3.98, 1.221, 5.983], [5.26, 0.381, 6.554], [0.76, 6.857, 7.627], [5.217, 0.581, 8.154], [10.128, 4.132, 6.064], [8.543, 2.496, 7.287], [6.962, 6.324, 8.107], [1.515, 7.2, 6.221], [6.756, 0.891, 6.148], [4.861, 9.972, 9.262], [2.399, 6.301, 11.136], [9.773, 2.479, 10.783], [6.037, 0.569, 13.576], [9.312, 0.175, 5.986], [2.938, 2.399, 11.32], [6.53, 7.425, 11.672], [4.024, 6.329, 11.046], [3.102, 7.544, 6.434], [10.061, 1.054, 19.243], [4.666, 1.177, 12.944], [2.536, 10.364, 12.38], [6.219, 9.378, 9.816], [8.585, 2.191, 13.359], [1.387, 10.189, 10.118], [10.353, 1.672, 9.485], [6.899, 5.49, 9.499], [9.428, 2.392, 16.113], [1.259, 4.335, 6.025], [4.125, 8.691, 8.569], [1.671, 5.79, 9.808], [7.865, 5.227, 7.241], [2.407, 1.551, 6.301], [0.208, 9.31, 12.489], [8.754, 5.384, 13.288], [0.943, 5.465, 8.448], [9.067, 4.085, 7.32], [7.713, 9.158, 9.27], [7.031, 1.848, 13.531], [0.387, 9.993, 7.85], [7.505, 8.697, 12.024], [8.86, 3.782, 13.358], [1.448, 0.438, 5.605], [9.163, 1.549, 11.977], [2.113, 5.079, 12.171], [7.754, 7.709, 8.539], [0.505, 3.259, 11.485], [8.077, 10.421, 8.306], [7.687, 4.78, 10.738], [1.968, 3.436, 12.161], [0.643, 8.482, 5.668], [5.111, 9.277, 6.229], [0.287, 9.986, 6.227], [4.492, 8.036, 7.112], [2.027, 2.975, 5.567], [0.948, 0.635, 8.852], [1.867, 4.512, 7.528], [5.207, 7.095, 13.916], [8.811, 9.856, 22.842], [4.114, 8.652, 16.017], [4.93, 9.849, 24.328], [8.692, 2.698, 20.798], [0.944, 1.237, 20.635], [3.227, 7.094, 18.06], [10.595, 1.601, 16.874], [3.06, 5.25, 17.5], [1.324, 4.716, 18.462], [7.8, 5.909, 18.976], [0.976, 1.094, 23.939], [5.978, 8.462, 20.284], [7.696, 1.107, 22.558], [4.124, 2.8, 20.704], [4.406, 4.174, 18.418], [6.228, 1.102, 23.952], [8.51, 8.649, 17.145], [3.568, 6.34, 22.848], [8.858, 9.897, 20.813], [2.121, 9.842, 24.366], [7.912, 8.038, 19.147], [4.93, 6.344, 24.329], [9.071, 6.287, 20.679], [2.123, 6.339, 24.366], [2.324, 2.988, 13.682], [7.376, 6.356, 24.38], [2.126, 2.841, 24.365], [6.753, 4.256, 19.341], [4.98, 4.6, 22.364], [0.978, 8.093, 23.943], [4.976, 1.097, 22.367], [0.978, 4.592, 23.942], [4.671, 1.012, 19.85], [9.925, 3.962, 15.944], [4.933, 2.852, 24.321], [2.256, 4.151, 16.018], [6.25, 3.284, 17.487], [2.624, 8.049, 19.85], [4.586, 0.607, 17.791], [8.056, 1.128, 19.873], [4.975, 2.915, 15.869], [10.732, 4.842, 20.28], [10.223, 1.106, 22.355], [6.264, 6.437, 20.299], [10.228, 8.101, 22.359], [4.981, 8.092, 22.37], [10.181, 9.856, 24.313], [6.227, 4.602, 23.954], [8.814, 6.356, 22.847], [6.391, 10.424, 20.43], [7.698, 8.104, 22.562], [7.376, 2.853, 24.374], [7.373, 9.853, 24.371], [3.901, 9.608, 20.63], [5.022, 4.74, 20.283], [10.108, 9.216, 18.249], [2.45, 1.092, 22.551], [10.182, 6.35, 24.32], [1.147, 3.146, 20.725], [8.812, 2.856, 22.843], [3.566, 9.843, 22.849], [2.212, 1.056, 19.039], [9.924, 8.304, 20.192], [5.299, 8.631, 18.503], [10.225, 4.604, 22.358], [2.454, 8.091, 22.558], [7.698, 4.609, 22.563], [2.45, 4.592, 22.552], [9.436, 4.618, 18.734], [10.184, 2.852, 24.315], [6.229, 8.099, 23.956], [3.566, 2.844, 22.844], [9.336, 1.652, 14.678], [5.51, 9.804, 16.878], [1.615, 10.113, 16.164], [6.429, 4.532, 11.729], [8.461, 8.212, 13.206], [3.676, 3.786, 14.844], [9.604, 8.9, 15.506], [5.82, 10.556, 15.099], [0.968, 6.838, 20.063], [2.105, 9.086, 18.196], [6.757, 5.255, 16.989], [6.724, 7.947, 16.234], [8.001, 2.517, 16.881], [2.338, 8.331, 16.356], [10.485, 5.274, 17.134], [0.932, 0.193, 17.876], [6.324, 1.92, 19.049], [4.351, 5.56, 15.858], [1.245, 6.582, 16.608], [7.329, 10.217, 17.467], [5.384, 6.043, 12.309], [4.521, 4.666, 13.419], [3.664, 6.332, 20.672], [9.099, 6.606, 17.306], [10.266, 8.154, 13.946], [8.685, 5.699, 11.673], [1.109, 9.494, 20.494], [6.1, 6.379, 15.441]]}, "run_times": ["melt and quench of 2 cells with the learned potential PET-MAD, 64 runs (172 atoms): 2,169 to 5,211 s each on 4 vCPUs (AMD EPYC, Intel Xeon).", "r²SCAN relaxation, 128 runs (172 atoms): 123 to 933 s each on 16 vCPUs (AMD EPYC, Intel Xeon).", "HSE06 single point, 4 runs (172 atoms): 501 to 856 s each on 16 vCPUs (AMD EPYC, Intel Xeon)."]}